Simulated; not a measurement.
{"formula": "C5H8CuO5", "space_group": "P2_1/c", "property": "electric field gradients and quadrupole couplings", "method": {"name": "r²SCAN+rVV10", "program": "dft", "known_error": "In our tests on 74 crystals, none a known magnet or with a U, 83 quadrupole couplings lay typically 10% from the measured ones, but small ones can be far off, and in four salts with nearly degenerate d orbitals Fe's Mössbauer splittings were mostly 1.6 to 3 times too large."}, "notes": ["The gradients are for atoms at rest. Vzz is the tensor's principal value of largest size. A coupling is the size of eQVzz/h, for the isotope's tabulated quadrupole moment Q (Stone, IAEA, INDC(NDS)-0833, 2021). A site's number counts its element's sites in the structure's order.", "The gradients are those of the magnetic state, whose order, uneven filling of the orbitals or slight distortion can give a site a gradient or an asymmetry that the structure's symmetry forbids. Where it makes a site's atoms differ, the largest is given. An NQR line leaves out the hyperfine field of that order, which would split it.", "Our tests had no ²H. Where water or a CH₃, NH₃ or NH₄ group turns, a measured coupling is an average, and can be far smaller.", "The remaining notes are on the crystal's structure and ground state.", "r²SCAN binds monovalent Cu in oxides too weakly against divalent Cu and the metal, by about 0.1 eV for each Cu atom in our test against measurement. So it makes Cu₂O unstable against CuO and Cu, though the real one is stable.", "Without a U, the gap in r²SCAN+rVV10 of a compound with moments on an open d shell can be several times too narrow.", "r²SCAN+rVV10 can choose the wrong magnetic order, or give one to a crystal that really has none."], "caution": "Some of these results are doubtful; see the notes after them.", "structure": {"cell": {"a": 8.591, "b": 8.476, "c": 9.25, "beta": 105.35}, "sites": [["Cu", "4e", 0.1683, 0.1326, 0.3745], ["H", "4e", 0.1467, 0.5802, 0.0712], ["H", "4e", 0.1856, 0.0952, 0.6392], ["H", "4e", 0.192, 0.6382, 0.395], ["H", "4e", 0.3265, 0.732, 0.0183], ["H", "4e", 0.4003, 0.5924, 0.4589], ["H", "4e", 0.4133, 0.5136, 0.8592], ["H", "4e", 0.444, 0.7013, 0.787], ["H", "4e", 0.4709, 0.0322, 0.7723], ["C", "4e", 0.1267, 0.6272, 0.6742], ["C", "4e", 0.2451, 0.1187, 0.0938], ["C", "4e", 0.2719, 0.5581, 0.6261], ["C", "4e", 0.2982, 0.6447, 0.4904], ["C", "4e", 0.4235, 0.5766, 0.759], ["O", "4e", 0.0725, 0.5553, 0.7709], ["O", "4e", 0.0681, 0.7445, 0.1182], ["O", "4e", 0.2031, 0.0199, 0.5645], ["O", "4e", 0.2104, 0.2071, 0.1916], ["O", "4e", 0.2628, 0.1703, 0.9718]], "relaxed_in": "r²SCAN+rVV10", "starting_structure": "a measured one from the Crystallography Open Database"}, "values": {"sites": {"Cu": {"Vzz_1e21_V_per_m2": -14.4, "asymmetry": 0.47, "Vzz_axis": "at 84° to its shortest bond (to O)", "isotope": "63Cu", "quadrupole_coupling_size_MHz": 76.6, "highest_NQR_line_MHz": 39.7}, "H1": {"Vzz_1e21_V_per_m2": 3.11, "asymmetry": 0.11, "isotope": "2H", "quadrupole_coupling_size_MHz": 0.215, "highest_NQR_line_MHz": 0.167}, "H2": {"Vzz_1e21_V_per_m2": 3.42, "asymmetry": 0.1, "isotope": "2H", "quadrupole_coupling_size_MHz": 0.236, "highest_NQR_line_MHz": 0.183}, "H3": {"Vzz_1e21_V_per_m2": 2.78, "asymmetry": 0.05, "isotope": "2H", "quadrupole_coupling_size_MHz": 0.192, "highest_NQR_line_MHz": 0.146}, "H4": {"Vzz_1e21_V_per_m2": 2.81, "asymmetry": 0.04, "isotope": "2H", "quadrupole_coupling_size_MHz": 0.194, "highest_NQR_line_MHz": 0.147}, "H5": {"Vzz_1e21_V_per_m2": 2.85, "asymmetry": 0.05, "isotope": "2H", "quadrupole_coupling_size_MHz": 0.197, "highest_NQR_line_MHz": 0.151}, "H6": {"Vzz_1e21_V_per_m2": 2.78, "asymmetry": 0.05, "isotope": "2H", "quadrupole_coupling_size_MHz": 0.192, "highest_NQR_line_MHz": 0.146}, "H7": {"Vzz_1e21_V_per_m2": 2.81, "asymmetry": 0.04, "isotope": "2H", "quadrupole_coupling_size_MHz": 0.194, "highest_NQR_line_MHz": 0.147}, "H8": {"Vzz_1e21_V_per_m2": 2.8, "asymmetry": 0.04, "isotope": "2H", "quadrupole_coupling_size_MHz": 0.193, "highest_NQR_line_MHz": 0.147}, "C1": {"Vzz_1e21_V_per_m2": 3.75, "asymmetry": 0.37}, "C2": {"Vzz_1e21_V_per_m2": 3.79, "asymmetry": 0.5}, "C3": {"Vzz_1e21_V_per_m2": -0.75, "asymmetry": 0.41}, "C4": {"Vzz_1e21_V_per_m2": 1.08, "asymmetry": 0.07}, "C5": {"Vzz_1e21_V_per_m2": 1.37, "asymmetry": 0.23}, "O1": {"Vzz_1e21_V_per_m2": 10.1, "asymmetry": 0.82, "isotope": "17O", "quadrupole_coupling_size_MHz": 6.23, "highest_NQR_line_MHz": 1.7}, "O2": {"Vzz_1e21_V_per_m2": -12.6, "asymmetry": 0.63, "isotope": "17O", "quadrupole_coupling_size_MHz": 7.83, "highest_NQR_line_MHz": 2.2}, "O3": {"Vzz_1e21_V_per_m2": -12.3, "asymmetry": 0.63, "isotope": "17O", "quadrupole_coupling_size_MHz": 7.63, "highest_NQR_line_MHz": 2.14}, "O4": {"Vzz_1e21_V_per_m2": 10.3, "asymmetry": 0.75, "isotope": "17O", "quadrupole_coupling_size_MHz": 6.4, "highest_NQR_line_MHz": 1.76}, "O5": {"Vzz_1e21_V_per_m2": -11.3, "asymmetry": 0.8, "isotope": "17O", "quadrupole_coupling_size_MHz": 7.01, "highest_NQR_line_MHz": 1.92}}}, "ground_state": {"method": "r²SCAN+rVV10", "program": "dft", "energy_above_hull_meV_per_atom": 131, "magnetic_order": "ferromagnetic", "kind_of_order_is_decided_in_this_method": false}, "notes_on_the_results": {"notes": ["By Löwdin's projections, Cu's d orbitals hold 9.27 electrons, and dxy + dx²−y² − (dxz + dyz)/2 − dz² is −0.62, with z along the axis of Vzz. These counts move charge from anions to cations, so they compare only between sites with like neighbours, and to about 0.03 electron. A positive imbalance makes Vzz more positive, but uneven p orbitals, which aren't counted, often outweigh it.", "Where the asymmetry is near 1, Vzz's sign and axis say little.", "The remaining notes are on the crystal's structure and ground state.", "The magnetic order is undecided, since the lowest states are too close to rank with confidence."]}, "run_times": {"this_property": ["r²SCAN+rVV10 single point with electric field gradients (76 atoms, 72 k-points, spin-polarised): 83 s on 16 vCPUs (AMD EPYC).", "r²SCAN+rVV10 single point (76 atoms, 72 k-points, spin-polarised): 2.1 min on 16 vCPUs (AMD EPYC).", "Together these used 55 vCPU-minutes."]}}